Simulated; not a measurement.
{"formula": "Ba2Sr3As3", "space_group": "P6_3/mcm", "property": "band gap", "method": {"name": "HSE06, without phonons or spin–orbit coupling", "program": "dft", "known_error": "In our tests HSE06 closed several narrow gaps, of up to 0.3 eV, and an optical one of 0.75 eV. A zero can also be false where the real crystal has a lower symmetry."}, "caution": "The crystal's structure or ground state is in some doubt; see the notes after the results.", "structure": {"cell": {"a": 9.171, "c": 7.478}, "sites": [["Ba", "4d", "1/3", "2/3", 0], ["Sr", "6g", 0.2552, 0, 0.25], ["As", "6g", 0.6139, 0, 0.25]], "relaxed_in": "r²SCAN+rVV10", "starting_structure": "a calculated one from the Alexandria database"}, "values": {"band_gap_eV": 0.0}, "ground_state": {"method": "r²SCAN+rVV10", "program": "dft", "energy_above_hull_meV_per_atom": 20, "band_gap_eV": 0.0, "magnetic_order": "ferromagnetic", "kind_of_order_is_decided_in_this_method": false}, "notes_on_the_results": {"notes": ["The valence and conduction bands overlap, by at least 0.41 eV.", "It isn't counted as a half-metal in HSE06: the majority spin has a gap of 0.22 eV, but the Fermi level lies at or beyond its lower edge.", "The remaining notes are on the crystal's structure and ground state.", "The magnetic order is undecided, since a rougher run with opposed spins, which are slight within the atomic spheres, ended near or below parallel spins and wasn't followed up. DFT often gives a metal weak moments that the real one lacks, so this one's may not be real."]}, "run_times": {"this_property": ["HSE06 single point with band energies (16 atoms, 36 k-points, bands at 3 k-points, spin-polarised): 52 s on 32 vCPUs (AMD EPYC)."]}}